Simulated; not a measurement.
{"formula": "YSc2Rh", "space_group": "Cmcm", "property": "electric field gradients and quadrupole couplings", "method": {"name": "r²SCAN", "program": "dft", "known_error": "In our tests on 74 crystals, none a known magnet or with a U, 83 quadrupole couplings lay typically 10% from the measured ones, but small ones can be far off, and in four salts with nearly degenerate d orbitals Fe's Mössbauer splittings were mostly 1.6 to 3 times too large."}, "notes": ["The gradients are for atoms at rest. Vzz is the tensor's principal value of largest size. A coupling is the size of eQVzz/h, for the isotope's tabulated quadrupole moment Q (Stone, IAEA, INDC(NDS)-0833, 2021).", "The gradients are those of the magnetic state, whose order, uneven filling of the orbitals or slight distortion can give a site a gradient or an asymmetry that the structure's symmetry forbids. Where it makes a site's atoms differ, the largest is given. An NQR line leaves out the hyperfine field of that order, which would split it."], "caution": "Some of these results are doubtful; see the notes after them.", "structure": {"cell": {"a": 3.729, "b": 11.666, "c": 8.528}, "sites": [["Y", "4c", 0, 0.0632, 0.25], ["Sc", "8f", 0, 0.3543, 0.0644], ["Rh", "4c", 0, 0.7585, 0.25]], "relaxed_in": "r²SCAN", "starting_structure": "a calculated one from the Alexandria database"}, "values": {"sites": {"Y": {"Vzz_1e21_V_per_m2": 5.32, "asymmetry": 0.15}, "Sc": {"Vzz_1e21_V_per_m2": 0.39, "asymmetry": 0.72, "Vzz_axis": "at 83° to its shortest bond (to Rh)", "isotope": "45Sc", "quadrupole_coupling_size_MHz": 2.1, "highest_NQR_line_MHz": 0.424}, "Rh": {"Vzz_1e21_V_per_m2": -8.24, "asymmetry": 0.94}}}, "ground_state": {"method": "r²SCAN", "program": "dft", "energy_above_hull_meV_per_atom": 37, "magnetic_order": "ferromagnetic", "kind_of_order_is_decided_in_this_method": false}, "notes_on_the_results": {"notes": ["At Y and Rh, a coarser mesh of k-points may change the gradient by up to a quarter, or by 0.04 × 10²¹ V/m² where it is small.", "Where the asymmetry is near 1, Vzz's sign and axis say little.", "The remaining notes are on the crystal's structure and ground state.", "Another structure of this formula, one from Alexandria in space group Pnma, lies 14 meV per atom below the crystal.", "DFT often gives a metal weak moments that the real one lacks, so this one's may not be real."]}, "run_times": {"this_property": ["r²SCAN single point with electric field gradients, 2 runs (8 atoms, spin-polarised): 58 s (1,080 k-points) and 80 s (2,100 k-points) on 16 vCPUs (AMD EPYC)."]}}